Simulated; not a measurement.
{"formula": "Ag2USe3", "space_group": "P2_1/m", "property": "Bader charges", "method": {"name": "r²SCAN+rVV10, with Bader's analysis of the density", "program": "our DFT code", "known_error": "In our tests on over 100 crystals, our DFT code's and VASP's mean charges of an element differed by 0.01 e in the median, and by about 0.3 e at most, in perchlorates, where our DFT code's match a calculation with all the electrons."}, "notes": ["Sites are numbered by element in the order of the structure's list, and are given only where an element's atoms differ by 0.05 e or more.", "A Bader charge is not an oxidation state: in a salt it's usually smaller, and in an alloy it also counts how the atoms share the space.", "Our own script averages the atoms' charges, and gives any maximum of the density on a bond between two like atoms of a non-metal or metalloid to those atoms.", "The values leave out spin–orbit coupling.", "The remaining notes are on the crystal's structure and ground state.", "A partly filled 5f shell has several states in r²SCAN, and a calculation can end in one that is up to 0.1 eV per atom above the lowest, with another gap and another ranking of the magnetic orders.", "The ground state's moments on uranium are the spins alone, without the orbital moments that spin–orbit coupling brings. The real moments on uranium, and their order, may be quite different, or they may vanish.", "r²SCAN puts the filled 5f levels of uranium too high and the empty ones too low, so the real gap may be much wider than r²SCAN's.", "With spin–orbit coupling a gap in r²SCAN+rVV10 is usually too narrow, so it needn't be nearer the real one than the gap without.", "r²SCAN+rVV10 can choose the wrong magnetic order, or give one to a crystal that really has none."], "caution": "The crystal's structure or ground state is in some doubt; see the notes after the results.", "values": {"mean_charges_e": {"Ag": 0.34, "U": 1.94, "Se": -0.87}, "charges_of_unlike_sites_e": {"Ag1": 0.29, "Ag2": 0.39, "Se1": -0.76, "Se2": -0.86, "Se3": -1.0}, "mean_basin_volumes_Å3": {"Ag": 20.1, "U": 20.8, "Se": 27.9}}, "structure": {"cell": {"a": 6.9, "b": 4.178, "c": 11.502, "beta": 119.15}, "sites": [["Ag", "2e", 0.0691, 0.25, 0.4378], ["Ag", "2e", 0.4894, 0.25, 0.1602], ["U", "2e", 0.935, 0.25, 0.814], ["Se", "2e", 0.2082, 0.25, 0.6985], ["Se", "2e", 0.3457, 0.25, 0.3421], ["Se", "2e", 0.7727, 0.25, 0.006]], "relaxed_in": "r²SCAN+rVV10", "starting_structure": "a calculated one from the Alexandria database"}, "ground_state": {"method": "r²SCAN+rVV10", "program": "our DFT code", "energy_above_hull_meV_per_atom": 33, "magnetic_order": "antiferromagnetic"}, "notes_on_the_results": {"notes": ["The remaining notes are on the crystal's structure and ground state.", "The crystal's relaxation moved far from the starting structure."]}, "run_times": {"this_property": ["Our DFT code, r²SCAN+rVV10 single point with Bader charges (24 atoms, 72 k-points, spin-polarised): 13 min on 16 vCPUs (Intel Xeon)."]}}